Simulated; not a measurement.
{"material": "amorphous Hf₃₆La₂₇Al₂₀Lu₁₇ oxynitride with 11% N", "family": "amorphous high-κ oxides", "design": {"base": "Hf", "second": "Lu", "second_percent": 17, "third": "Al", "third_percent": 20, "fourth": "La", "fourth_percent": 27, "nitrogen": 11}, "nominal_atomic_percent": {"Al": 7.71, "Hf": 13.89, "La": 10.41, "Lu": 6.56, "N": 6.76, "O": 54.67}, "method": "One cell of this glass, which learned potentials quenched from the melt and DFT then relaxed. One cell's values scatter about the glass's. Springs kept the hot anions from pairing. So fast a quench leaves more disorder than a real glass has, and the composition may really crystallise or unmix. VASP then calculated the cells in r²SCAN+rVV10 at one k-point, without spin. A cell counts as relaxed if no force is over 0.15 eV/Å. A learned potential proposes how the ions follow a strain or a field, and directions in which it slides are pinned. That can leave one cell's modulus a fifth too high. The moduli are Voigt's averages, an upper bound. Neighbours are counted within 1.32 times the cation's usual distance to its three nearest anions, and their means are over the cations. The mean bond length averages each kind of bond's median. The formation energy is from the elements' crystals and molecules, whose runs had their own cutoff and k-meshes, with no correction. The electrons' responses are plain r²SCAN's. The spectrum is of independent electrons on a finer mesh, with the empty bands raised by HSE06's shift. Tauc's line is fitted where α is 30,000 to 200,000 per cm, and no gap is given where it ends well below the cells' lowest transitions. The index is at 633 nm, from ε∞ in a finite field, with that spectrum's dispersion.", "check_against_measurements": {"summary": "Against measurements on dense films and bulk glasses of oxides and oxynitrides, this method's mean error, and its root-mean-square error in a change, were: density 1% low and 5% (45 cases); Young's modulus 18% low and 21% (29 cases); index 1% high and 3% (34 cases); dielectric constant κ 3% low and 37% (76 cases); Tauc gap 13% low and 23% (31 cases, and 1 with no value). Over amorphous materials of all sorts, they were 1% high and 2% for 50 bond lengths, and 1% high and 13% for 53 coordination numbers. No formation energy or thermal conductivity was compared.", "properties": {"density": {"bar": "met", "least_change_taken_as_resolved": "12%"}, "Young's modulus": {"bar": "missed, with an error in a change of 21% (23% among films), against a bar of 11% and 64% for predicting no change", "least_change_taken_as_resolved": "26%"}, "refractive index": {"bar": "missed, with an error in a change of 4.1% among films, against a bar of 3.5% and 19% for predicting no change", "least_change_taken_as_resolved": "7%"}, "dielectric constant κ": {"bar": "missed, with an error in a change of 37% (45% among films), against a bar of 15% and 90% for predicting no change", "least_change_taken_as_resolved": "57%"}, "Tauc gap": {"bar": "missed, with an error in a change of 23%, against a bar of 9% and 39% for predicting no change", "least_change_taken_as_resolved": "26%"}, "mean bond length": {"bar": "missed, with an error in a change of 2.7% among films, against a bar of 2% and 22% for predicting no change", "least_change_taken_as_resolved": "4%"}, "mean coordination number": {"bar": "missed, with an error in a change of 13% (15% among films), against a bar of 10% and 69% for predicting no change", "least_change_taken_as_resolved": "17%"}}}, "atoms_in_the_cell": {"Al": 8, "Hf": 14, "La": 11, "Lu": 6, "N": 7, "O": 55}, "density_g_per_cm3": 7.51, "youngs_modulus_gpa": 116.788, "mean_coordination": 5.949, "mean_bond_length_angstrom": 2.229, "formation_energy_ev_per_atom": -3.385, "static_dielectric_constant": 19.316, "refractive_index": 2.091, "tauc_gap_ev": 4.129, "bulk_modulus_gpa": 110.001, "shear_modulus_gpa": 44.136, "electronic_dielectric_constant": 4.212, "hse06_gap_between_levels_at_gamma_ev": 4.268, "failures": [], "structure_from_the_learned_potential": {"cubic_cell_side_angstrom": 11.214, "positions_angstrom": {"Al": [[9.076, 9.598, 5.071], [0.993, 9.66, 0.464], [7.577, 4.664, 9.849], [3.361, 11.187, 10.9], [6.752, 1.988, 8.099], [4.796, 6.021, 3.148], [5.476, 2.963, 2.832], [3.064, 8.039, 1.838]], "Hf": [[5.043, 6.242, 8.518], [10.386, 6.607, 4.774], [0.501, 4.051, 6.309], [10.077, 6.839, 10.145], [8.438, 6.552, 7.21], [11.207, 8.127, 7.359], [10.12, 3.009, 0.141], [2.929, 3.128, 4.254], [9.387, 8.617, 1.566], [8.289, 3.535, 5.173], [2.642, 2.6, 0.932], [5.674, 10.45, 8.543], [0.741, 9.653, 3.729], [4.056, 11.1, 2.581]], "La": [[2.519, 6.767, 5.563], [0.935, 5.612, 1.913], [8.233, 0.171, 2.868], [6.179, 8.477, 0.324], [9.073, 10.311, 9.663], [11.183, 1.982, 3.07], [6.162, 8.538, 5.318], [6.8, 1.732, 0.111], [1.854, 5.234, 9.254], [2.916, 10.74, 6.134], [8.249, 5.248, 2.132]], "Lu": [[4.709, 5.316, 0.349], [5.965, 0.853, 5.342], [9.615, 0.85, 6.247], [3.447, 2.725, 7.486], [0.825, 1.039, 9.113], [2.602, 8.49, 9.362]], "N": [[0.08, 6.129, 6.866], [7.725, 10.719, 5.683], [8.042, 9.934, 0.864], [10.463, 10.763, 4.676], [3.713, 1.947, 2.634], [6.499, 6.823, 7.178], [8.734, 5.528, 5.326]], "O": [[4.179, 4.445, 8.645], [7.29, 2.383, 6.481], [4.191, 7.126, 10.232], [6.885, 9.195, 9.424], [1.099, 2.506, 5.009], [9.296, 8.122, 6.051], [4.498, 4.345, 3.618], [1.758, 3.625, 2.606], [6.809, 3.229, 9.258], [0.699, 2.141, 0.716], [8.827, 5.514, 8.952], [2.007, 8.186, 0.426], [11.095, 9.893, 1.924], [8.294, 4.01, 0.086], [4.609, 7.055, 4.515], [8.507, 8.956, 3.5], [4.002, 1.927, 5.5], [0.698, 7.358, 9.23], [1.932, 8.02, 3.183], [2.916, 1.599, 10.368], [1.262, 3.359, 8.084], [8.652, 7.048, 0.433], [3.253, 6.884, 7.829], [1.785, 9.028, 7.366], [4.493, 9.041, 1.921], [9.014, 1.646, 1.212], [2.685, 4.363, 6.007], [1.428, 10.414, 10.118], [2.23, 10.9, 3.847], [4.946, 0.26, 0.628], [4.115, 10.086, 9.708], [10.175, 6.897, 2.752], [10.571, 8.711, 11.051], [10.497, 10.995, 7.898], [2.738, 4.425, 0.126], [7.029, 3.736, 3.586], [9.455, 8.018, 8.554], [2.449, 10.771, 1.192], [5.224, 1.179, 7.683], [6.311, 5.809, 10.167], [11.037, 5.147, 10.811], [6.192, 1.275, 3.155], [0.464, 8.235, 5.229], [5.518, 3.418, 1.086], [3.492, 6.307, 1.95], [0.668, 5.333, 4.416], [6.073, 6.278, 1.941], [4.848, 10.476, 4.415], [10.277, 3.994, 2.092], [10.119, 1.799, 9.811], [9.152, 2.014, 4.227], [9.971, 3.076, 6.44], [2.289, 0.958, 7.608], [7.257, 0.605, 9.099], [4.92, 9.588, 6.969]]}}, "structure_relaxed_by_dft": {"cubic_cell_side_angstrom": 11.151, "positions_angstrom": {"Al": [[9.031, 9.554, 5.047], [0.989, 9.618, 0.434], [7.526, 4.643, 9.81], [3.571, 0.008, 10.935], [6.684, 2.004, 8.064], [4.761, 5.968, 3.157], [5.367, 2.9, 2.83], [3.055, 8.0, 1.821]], "Hf": [[5.04, 6.225, 8.467], [10.351, 6.563, 4.762], [0.422, 4.058, 6.318], [9.996, 6.813, 10.063], [8.46, 6.431, 7.151], [11.047, 8.348, 7.326], [10.09, 3.045, 0.063], [2.84, 3.126, 4.29], [9.35, 8.567, 1.567], [8.203, 3.503, 5.121], [2.793, 2.675, 0.953], [5.679, 10.386, 8.502], [0.743, 9.593, 3.679], [4.089, 11.004, 2.654]], "La": [[2.471, 6.79, 5.589], [0.963, 5.59, 1.885], [8.19, 0.171, 2.847], [6.211, 8.386, 0.304], [9.094, 10.278, 9.636], [11.145, 1.903, 2.952], [6.183, 8.423, 5.305], [6.826, 1.745, 0.122], [1.813, 5.272, 9.189], [2.913, 10.722, 6.174], [8.245, 5.231, 2.191]], "Lu": [[4.674, 5.315, 0.317], [5.929, 0.857, 5.341], [9.66, 0.824, 6.169], [3.417, 2.734, 7.496], [1.033, 1.271, 9.411], [2.586, 8.479, 9.303]], "N": [[11.073, 6.074, 6.81], [7.72, 10.738, 5.645], [8.033, 9.903, 0.827], [10.376, 10.729, 4.513], [3.638, 1.892, 2.703], [6.505, 6.692, 7.101], [8.652, 5.484, 5.134]], "O": [[4.171, 4.44, 8.69], [7.083, 2.504, 6.441], [4.186, 7.142, 10.178], [6.894, 9.141, 9.374], [0.991, 2.484, 4.973], [9.151, 8.049, 5.973], [4.447, 4.303, 3.638], [1.76, 3.568, 2.556], [6.721, 3.207, 9.264], [0.816, 2.212, 0.439], [8.797, 5.402, 8.902], [2.001, 8.143, 0.401], [11.054, 9.906, 1.871], [8.206, 3.961, 0.117], [4.551, 7.02, 4.511], [8.43, 8.914, 3.478], [3.923, 1.916, 5.516], [0.643, 7.391, 9.123], [1.881, 7.952, 3.135], [3.105, 1.603, 10.344], [1.216, 3.367, 8.114], [8.56, 7.018, 0.448], [3.232, 6.84, 7.807], [1.828, 8.956, 7.258], [4.49, 8.984, 1.931], [9.061, 1.629, 1.171], [2.622, 4.344, 6.047], [1.194, 10.358, 9.997], [2.252, 10.799, 3.853], [5.07, 0.242, 0.709], [4.106, 10.061, 9.676], [10.15, 6.876, 2.719], [10.517, 8.614, 11.015], [10.321, 10.321, 7.524], [2.675, 4.497, 0.124], [6.972, 3.626, 3.461], [9.304, 7.917, 8.512], [2.49, 10.704, 1.125], [5.167, 1.15, 7.679], [6.308, 5.834, 10.114], [10.95, 5.108, 10.718], [6.087, 1.203, 3.149], [0.401, 8.256, 5.22], [5.204, 3.303, 1.045], [3.482, 6.277, 1.946], [0.721, 5.302, 4.377], [6.052, 6.185, 1.959], [4.827, 10.365, 4.458], [10.273, 3.937, 1.986], [10.056, 1.697, 9.682], [9.158, 2.028, 4.185], [9.817, 3.087, 6.464], [2.203, 0.981, 7.663], [7.256, 0.621, 9.027], [4.916, 9.464, 6.974]]}}, "run_times": ["melt and quench on the learned potential PET-MAD-S 1.6 (with VASP's single points, to correct its pressure), 6 runs (99 to 101 atoms): 7,133 to 8,996 s each on 4 vCPUs (AMD EPYC).", "r²SCAN+rVV10 relaxation in VASP, 6 runs (99 to 101 atoms): 2,982 to 6,614 s each on 16 vCPUs (AMD EPYC).", "r²SCAN response to a field in VASP, 4 runs (99 to 101 atoms): 1,639 to 5,977 s each on 16 vCPUs (AMD EPYC, Intel Xeon).", "r²SCAN+rVV10 force constants in VASP, 4 runs (99 to 101 atoms): 990 to 2,693 s each on 16 vCPUs (AMD EPYC).", "r²SCAN+rVV10 elastic constants in VASP, 6 runs (99 to 101 atoms): 1,784 to 3,655 s each on 16 vCPUs (AMD EPYC, Intel Xeon).", "HSE06 levels in VASP, 4 runs (99 to 101 atoms): 401 to 785 s each on 16 vCPUs (AMD EPYC, Intel Xeon).", "r²SCAN optical spectrum in VASP, 4 runs (99 to 101 atoms): 1,084 to 1,479 s each on 16 vCPUs (AMD EPYC, Intel Xeon)."]}